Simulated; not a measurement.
{"formula": "La2MnPt6B", "space_group": "R-3m", "property": "orbital make-up of the electronic states", "method": {"name": "r²SCAN, with Löwdin's projections of the states", "program": "our DFT code", "known_error": "In our tests on 61 crystals, our DFT code and VASP agreed within 0.05 eV on a centre and 1 point on a share nine times in ten, but another choice of orbitals often changes a share by 10 to 60% of itself, and typically moves a centre by 0.1 eV, or by 0.3 for an early metal's d and 0.7 for a metal's p."}, "notes": ["Our DFT code projects the states on free atoms' orbitals, made orthogonal by Löwdin's method, and our own script averages over energy, so counts and shares are approximate.", "A shell's centre is the mean energy of the middle 80% of its filled states, over all its element's atoms, and its marks are the means around their 10% and 90% points. Its count includes its share of the bonds, so a formally empty shell has one too.", "Energies are from the Fermi level, and states are counted down to −12 eV, or −17 for La 5d and B 2p. A shell may have gaps between its marks, so its centre is a mean and needn't be a level. Weight in a distant band can pull a mark far out, and the centre too.", "Densities of states are of both spins, and are converged to about 5%, except beside narrow peaks and in dips. Those at the Fermi level are averaged over about 0.1 eV, so beside a steep edge they take in its tail.", "The rest of the states lies in shells that aren't named, such as most elements' outer s, or in no orbital, as between the atoms. Most metals' empty p shells aren't projected on, so their neighbours' counts and shares take in part of that weight.", "The d shell of La is wide enough to take in part of the neighbours' states, so its weight in the filled states and at the Fermi level can be too high.", "The f shell of La is empty in the free atom, so its count is mixed in from other states, and its weight in the filled states and at the Fermi level depends much on the projection.", "These states are calculated without spin–orbit coupling, which would split Pt 5d.", "The remaining notes are on the crystal's structure and ground state.", "r²SCAN can give a metal moments that are too large, or that the real one lacks, and can choose the wrong order."], "structure": {"cell": {"a": 5.735, "c": 19.645}, "sites": [["La", "6c", 0, 0, 0.2836], ["Mn", "3a", 0, 0, 0], ["Pt", "18h", 0.1601, 0.8399, 0.1044], ["B", "3b", 0, 0, 0.5]], "relaxed_in": "r²SCAN", "starting_structure": "a calculated one from the Alexandria database"}, "values": {"filled_shells": {"La 5d": {"electrons_per_atom": 2.1, "centre_eV": -3.18, "lower_mark_eV": -5.4, "upper_mark_eV": -0.7}, "La 4f": {"electrons_per_atom": 0.2, "centre_eV": -2.57, "lower_mark_eV": -4.6, "upper_mark_eV": -0.7}, "Mn 3d": {"electrons_per_atom": 5.4, "centre_eV": -3.15, "lower_mark_eV": -4.9, "upper_mark_eV": -1.4}, "Pt 5d": {"electrons_per_atom": 8.9, "centre_eV": -3.44, "lower_mark_eV": -5.6, "upper_mark_eV": -1.7}, "B 2p": {"electrons_per_atom": 2.7, "centre_eV": -5.33, "lower_mark_eV": -7.5, "upper_mark_eV": -0.9}}, "states_at_the_fermi_level_per_eV_per_atom": 0.36, "mean_states_per_eV_per_atom_in_ranges_from_the_fermi_level": {"−1.5 to 0 eV": 0.41, "−0.3 to 0 eV": 0.33, "0 to 0.3 eV": 0.29, "0 to 1.5 eV": 0.46}, "shares_at_the_fermi_level_percent": {"Pt 5d": 24, "La 5d": 23, "B 2p": 10, "Mn 3d": 7, "La 4f": 3, "the rest": 33}, "states_at_the_fermi_level_per_eV_per_atom_of_its_element": {"La 5d": 0.42, "La 4f": 0.045, "Mn 3d": 0.27, "Pt 5d": 0.14, "B 2p": 0.34}}, "ground_state": {"method": "r²SCAN", "program": "our DFT code", "energy_above_hull_meV_per_atom": 70, "magnetic_order": "antiferromagnetic"}, "notes_on_the_results": {"notes": ["Within 1.5 eV of the Fermi level the density of states, per eV and atom and averaged over about 0.1 eV, is highest (0.86) at +1.05 eV. Within 1.5 eV of the Fermi level it is lowest (0.18) at +0.35 eV."]}, "run_times": {"this_property": ["Our DFT code, r²SCAN single point with density of states (20 atoms, 7×7×7 k-mesh, 13×13×13 k-mesh for the density of states, spin-polarised): 4.3 min on 16 vCPUs (AMD EPYC)."]}}